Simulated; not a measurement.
{"formula": "Ga3Al8", "space_group": "C2/m", "property": "Bader charges", "method": {"name": "r²SCAN, with Bader's analysis of the density", "program": "our DFT code", "known_error": "In our tests on over 100 crystals, our DFT code's and VASP's mean charges of an element differed by 0.01 e in the median, and by about 0.3 e at most, in perchlorates, where our DFT code's match a calculation with all the electrons."}, "notes": ["Sites are numbered by element in the order of the structure's list, and are given only where an element's atoms differ by 0.05 e or more.", "A Bader charge is not an oxidation state: in a salt it's usually smaller, and in an alloy it also counts how the atoms share the space.", "Our own script averages the atoms' charges, and gives any maximum of the density on a bond between two like atoms of a non-metal or metalloid to those atoms.", "Electrons between the atoms, as in an electride, count as an atom's unless the density has a maximum there."], "caution": "The crystal's structure or ground state is in some doubt; see the notes after the results.", "structure": {"cell": {"a": 9.078, "b": 3.958, "c": 11.641, "beta": 121.57}, "sites": [["Ga", "2a", 0, 0, 0], ["Ga", "4i", 0.2613, 0, 0.8141], ["Al", "4i", 0.099, 0, 0.2746], ["Al", "4i", 0.1794, 0, 0.5435], ["Al", "4i", 0.3682, 0, 0.0916], ["Al", "4i", 0.4611, 0, 0.3654]], "relaxed_in": "r²SCAN", "starting_structure": "a calculated one from the Alexandria database"}, "values": {"mean_charges_e": {"Ga": -0.69, "Al": 0.26}, "charges_of_unlike_sites_e": {"Ga1": -0.62, "Ga2": -0.73, "Al1": 0.29, "Al2": 0.11, "Al3": 0.47, "Al4": 0.16}, "mean_basin_volumes_Å3": {"Ga": 19.4, "Al": 15.0}}, "ground_state": {"method": "r²SCAN", "program": "our DFT code", "energy_above_hull_meV_per_atom": 54, "magnetic_order": "none"}, "notes_on_the_results": {"notes": ["The remaining notes are on the crystal's structure and ground state.", "The crystal's relaxation moved far from the starting structure."]}, "run_times": {"this_property": ["Our DFT code, r²SCAN single point with Bader charges (11 atoms, 540 k-points): 10 s on 16 vCPUs (AMD EPYC)."]}}